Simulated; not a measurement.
{"step": "CH2CO* → CHCO* + H*", "face": "Ru(10-11)", "about": "Part of a network of reactions for the thermal atomic layer deposition of Ru on itself. The slab was cut from the crystal at rev-vdW-DF2's lattice (a = 2.711, c = 4.276 Å), and is 6.5 Å thick, with its lowest 50% of atoms held. In rev-vdW-DF2 its surface energy is 10% above that of the lowest face that was tried, (0001). In rev-vdW-DF2's tests of this slab with Cl, CO and an adatom, a finer k-mesh than the energies' moved an energy of adsorption by up to 0.02 eV (1.0%), a wider cell (where the site was the same) by 0.008 eV (0.4%), and more held layers by 0.09 eV (4.8%), where the percentages are of those energies' mean size.", "method": "Plane-wave PAW DFT in our DFT code. rev-vdW-DF2 made the structures and vibrations, from starts that learned potentials proposed, and r²SCAN+rVV10, optB88-vdW and RPBE are single points on those structures. optB88-vdW is close kin to rev-vdW-DF2, so their agreement shows little, and RPBE has no dispersion, so it binds large fragments too weakly. A star marks what is adsorbed. Each fragment is alone in its cell on a clean face, where a film that grows is crowded and rough. Energies are electronic, with no zero-point energy unless they say so. The slab is Ru56, with its lowest 28 atoms held, in a cell of 0.93 nm² by 22.5 Å, with a dipole correction. Its k-mesh is 2×2 shifted for structures and 3×3 for energies, which are extrapolated from a Gaussian smearing of 0.2 eV. Each energy had a search for lower electronic states. rev-vdW-DF2's also tested for a magnet, and the other methods have spin only where it found one. Wavenumbers are with the slab held still, so by the reduced mass the stretch of a bond to one of its atoms is too low, by up to about half where that atom is much the lighter. Reactants and products are each at their lowest found, and apart, from runs that aren't among those timed here. Free molecules and solids were relaxed in rev-vdW-DF2 too, in cells and meshes of their own, and each method has one cutoff for them and the slab. Atoms count as bonded within 1.22 times the sum of their covalent radii plus 0.1 Å, and hollows of different stacking aren't told apart.", "search": "The learned potential PET-MAD began 18 scans and 40 guesses with the bonds half made, and refined the lowest, which it also tried at 24 other places. Another learned potential climbed from 32 copies of the lowest tops. DFT tried 3 of the lowest paths, and a lower one may exist. Moves between sites and conformers are taken to be faster than the step. One calculator jumped between all these structures, which is the likely cause of any warning on its trajectory's energy.", "known_errors": ["Against 15 barriers of small molecules on Ru, Rh, Ir and NiAl, derived from measurements (three are those of functionals that match molecular beams, one of them RPBE), the mean absolute error was 0.41 eV (46% of the mean size) in rev-vdW-DF2, 0.50 (55%) in r²SCAN+rVV10, 0.35 (39%) in optB88-vdW and 0.16 (18%) in RPBE. On average rev-vdW-DF2 put the 7 from the gas 0.56 eV (77%) too low, the 5 splittings on the surface 0.29 eV (31%) too low and the 3 recombinations 0.28 eV (22%) too high. In rev-vdW-DF2, 29 differences between them of over 0.2 eV (0.87 on average) were 58% off, and 86% had the right sign. So rev-vdW-DF2 missed our pass mark (0.2 eV and 25%, with differences under 50% off and 85% right in sign). RPBE met it. Trends between faces are barely tested. No measured case had a halogen, a precursor or a large ligand, or was on Mo or a silicide.", "A random 162 steps were searched again on PET-MAD alone, about three times as hard and from another seed. In rev-vdW-DF2 its top was over 0.1 eV lower (about 14% of a typical barrier) in 24, and that much higher in 11. Only 10 of the lower ones were converged saddles that lead to the products, and those were at most 0.5 eV lower.", "As a test of the program alone, VASP made r²SCAN+rVV10 single points on the same structures for 1099 steps of smaller fragments without spin. Its barriers differed from our DFT code's by a mean 0.004 eV (0.6% of their mean size), and by at most 0.03."], "outcome": "The top is a saddle that was converged on DFT's forces, with a negative curvature along its mode. DFT relaxations from its two sides gave the structures before and after it. Those could stop at 0.05 eV/Å, so either may be a shelf and no true minimum.", "top_above_the_reactants_eV": {"rev-vdW-DF2": 0.52, "r²SCAN+rVV10": 0.53, "optB88-vdW": 0.63, "RPBE": 0.6, "range": "0.11 eV, 19% of their mean size (0.11 eV without RPBE)"}, "top_above_the_free_molecule_eV": {"rev-vdW-DF2": -2.06, "r²SCAN+rVV10": -2.35, "optB88-vdW": -1.86, "RPBE": -0.9, "range": "1.45 eV, 81% of their mean size (0.49 eV without RPBE)", "signs": "agree"}, "reaction_energy_eV": {"rev-vdW-DF2": -0.23, "r²SCAN+rVV10": -0.34, "optB88-vdW": -0.07, "RPBE": -0.13, "range": "0.27 eV, 140% of their mean size (0.27 eV without RPBE)", "signs": "agree"}, "rates": {"about": "By transition-state theory, at kT/h over the highest in free energy of the top and the two sides, with no tunnelling, diffusion or count of equivalent paths. Where two fragments meet, a constant is per site, and is to be multiplied by both coverages. The adsorbate's atoms vibrate harmonically on a rigid slab, with imaginary modes and those under 50 cm⁻¹ raised to that, which understates the entropy of what is loosely bound.", "°C": [200, 300, 400], "forward": {"rev-vdW-DF2_zero_point_change_to_the_top_eV": -0.17, "rev-vdW-DF2_prefactor_over_the_top_at_300_°C_per_s": "8.4e+12", "log10_rate_constant_per_s": {"rev-vdW-DF2": [9.1, 9.8, 10.3], "r²SCAN+rVV10": [9.0, 9.8, 10.3], "optB88-vdW": [7.9, 8.9, 9.5], "RPBE": [8.3, 9.1, 9.8], "range": [1.2, 0.9, 0.8], "range_without_RPBE": [1.2, 0.9, 0.8]}}, "backward": {"rev-vdW-DF2_zero_point_change_to_the_top_eV": 0.0, "rev-vdW-DF2_prefactor_over_the_top_at_300_°C_per_s": "5.9e+12", "log10_rate_constant_per_s": {"rev-vdW-DF2": [4.7, 6.2, 7.2], "r²SCAN+rVV10": [3.5, 5.2, 6.3], "optB88-vdW": [5.3, 6.6, 7.5], "RPBE": [5.0, 6.4, 7.4], "range": [1.8, 1.4, 1.2], "range_without_RPBE": [1.8, 1.4, 1.2]}}, "from_the_gas": {"about": "Of an ideal gas that is trapped at every collision, and then either leaves or takes this step, on 15 sites a nm².", "collisions_per_site_and_s_at_10_Pa": [12000.0, 11000.0, 10000.0], "log10_chance_per_collision": {"rev-vdW-DF2": [0.0, 0.0, 0.0], "r²SCAN+rVV10": [0.0, 0.0, 0.0], "optB88-vdW": [0.0, 0.0, 0.0], "RPBE": [0.0, 0.0, 0.0], "range": [0.0, 0.0, 0.0], "range_without_RPBE": [0.0, 0.0, 0.0]}}}, "in_rev-vdW-DF2": {"apart": {"CH2CO*": "C to 1 Ru; C to 2 Ru; O to 2 Ru", "CHCO*": "C to 3 Ru; C to 2 Ru; O to 2 Ru", "H*": "H to 3 Ru"}, "along_the_path": {"before": {"eV_against_the_top_on_the_structures_mesh": -0.51, "parting_C1–H2_Å": 1.11, "bonded": "C to 1 Ru; C to 2 Ru; O to 2 Ru"}, "top": {"eV_against_the_top_on_the_structures_mesh": 0.0, "parting_C1–H2_Å": 1.58, "bonded": "C to 2 Ru (×2); H to 1 Ru; O to 2 Ru"}, "after": {"eV_against_the_top_on_the_structures_mesh": -0.64, "parting_C1–H2_Å": 2.83, "bonded": "C to 2 Ru (×2); H to 2 Ru; O to 2 Ru"}}, "at_the_top": {"bonds_to_the_slab_Å": {"C1–Ru(s)": [2.16, 2.16], "H2–Ru(s)": [1.68], "C4–Ru(s)": [2.0, 2.16], "O5–Ru(s)": [2.17, 2.19]}, "own_bonds_Å": {"C1–H3": 1.1, "C1–C4": 1.43, "C4–O5": 1.36}, "bader_charge_e": -0.91, "bader_charges_e": {"C1": -0.26, "H2": -0.04, "H3": 0.09, "C4": 0.3, "O5": -1.0}, "work_function_eV": {"clean": 5.2, "with_it": 5.03}, "d_band_centre_of_the_bonded_atoms_when_clean_eV": -1.38, "largest_move_of_a_slab_atom_Å": 0.15, "wavenumbers_cm-1": "919i 238 265 278 347 432 499 509 604 805 942 1050 1212 1751 3028", "structure_Å": "C1 0.00 0.00 1.58; H2 1.19 -1.03 1.73; H3 0.11 0.57 2.51; C4 -1.20 -0.67 1.17; O5 -2.50 -0.55 1.54; Ru(s) -0.67 0.83 -0.29; Ru(s) 1.52 -0.55 0.15; Ru(s) -0.72 -1.95 -0.30; Ru(s) -3.32 0.85 0.09; Ru(s) -3.35 -1.95 0.10"}}, "notes": ["No barrier was sought between the gas and its adsorbed state."], "run_times": ["a search for a fragment's poses with the learned potential PET-MAD (61 atoms): 230 s on 16 vCPUs (AMD EPYC).", "a search for a step's saddles with the learned potential PET-MAD (61 atoms): 421 s on 16 vCPUs (Intel Xeon).", "rev-vdW-DF2 search for a saddle and its ends in our DFT code, with the learned potential PET-MAD choosing the steps (61 atoms): 509 s on 16 vCPUs (AMD EPYC).", "rev-vdW-DF2 relaxation of a slab in our DFT code (56 atoms): 27 s on 16 vCPUs (AMD EPYC).", "rev-vdW-DF2 single point on a slab in our DFT code, with a search for lower electronic states, 3 runs (56 to 61 atoms): 19 to 703 s each on 16 vCPUs (AMD EPYC, Intel Xeon).", "r²SCAN+rVV10 single point on a slab in our DFT code, with a search for lower electronic states, 2 runs (56 to 61 atoms): 134 to 146 s each on 16 vCPUs (AMD EPYC).", "optB88-vdW single point on a slab in our DFT code, with a search for lower electronic states, 2 runs (56 to 61 atoms): 44 to 45 s each on 16 vCPUs (AMD EPYC).", "RPBE single point on a slab in our DFT code, with a search for lower electronic states, 2 runs (56 to 61 atoms): 64 to 65 s each on 16 vCPUs (Intel Xeon).", "searches for saddles and their ends with a learned potential, and not DFT (61 atoms): 22 s on one shared H100.", "rev-vdW-DF2 force constants of an adsorbate by finite differences in our DFT code (61 atoms): 650 s on 16 vCPUs (Intel Xeon)."]}